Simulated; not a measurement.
{"formula": "IrAlSi", "space_group": "Amm2", "property": "Bader charges", "method": {"name": "r²SCAN, with Bader's analysis of the density", "program": "our DFT code", "known_error": "In our tests on over 100 crystals, our DFT code's and VASP's mean charges of an element differed by 0.01 e in the median, and by about 0.3 e at most, in perchlorates, where our DFT code's match a calculation with all the electrons."}, "notes": ["Sites are numbered by element in the order of the structure's list, and are given only where an element's atoms differ by 0.05 e or more.", "A Bader charge is not an oxidation state: in a salt it's usually smaller, and in an alloy it also counts how the atoms share the space.", "Our own script averages the atoms' charges, and gives any maximum of the density on a bond between two like atoms of a non-metal or metalloid to those atoms.", "Electrons between the atoms, as in an electride, count as an atom's unless the density has a maximum there.", "The values leave out spin–orbit coupling."], "structure": {"cell": {"a": 3.504, "b": 10.782, "c": 6.904}, "sites": [["Ir", "2a", 0, 0, 0], ["Ir", "4e", 0.5, 0.1485, 0.4969], ["Al", "2a", 0, 0, 0.3626], ["Al", "4d", 0, 0.1997, 0.8107], ["Si", "2b", 0.5, 0, 0.7563], ["Si", "4e", 0.5, 0.1431, 0.1303]], "relaxed_in": "r²SCAN", "starting_structure": "a calculated one from the Alexandria database"}, "values": {"mean_charges_e": {"Ir": -2.82, "Al": 2.11, "Si": 0.7}, "charges_of_unlike_sites_e": {"Ir1": -3.0, "Ir2": -2.73, "Al1": 2.16, "Al2": 2.09, "Si1": 0.99, "Si2": 0.56}, "mean_basin_volumes_Å3": {"Ir": 26.0, "Al": 5.5, "Si": 11.9}}, "ground_state": {"method": "r²SCAN", "program": "our DFT code", "energy_above_hull_meV_per_atom": 79, "magnetic_order": "none"}, "notes_on_the_results": {"notes": ["The remaining notes are on the crystal's structure and ground state.", "Another structure of this formula, one built by analogy with a form of UIrSi, in space group Pmn2_1, lies 69 meV per atom below the crystal."]}, "run_times": {"this_property": ["Our DFT code, r²SCAN single point with Bader charges (9 atoms, 672 k-points): 51 s on 4 vCPUs (Intel Xeon)."]}}